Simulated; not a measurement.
{"formula": "EuZrSe3", "space_group": "Pnma", "property": "dilute substitutional solute", "of": {"solute": "Cu"}, "method": {"name": "r²SCAN supercell, relaxed in a fixed cell and corrected for its strain", "program": "dft", "known_error": "In pure non-magnetic metals, plain r²SCAN missed 22 measured heats of solution by 0.13 eV on average and up to 0.5, 32 changes of volume by 0.6 Å³ and up to 3.8, with transition metals' the worst, and 18 bindings with a vacancy by 0.07 eV and up to 0.2, and all three heats at saturation were 0.3 to 0.7 eV too high; no compound was checked; no magnet was checked in this functional."}, "notes": ["One atom of Cu took the place of one of Eu or Zr or Se in an antiferromagnetic supercell of 60 atoms that repeats every 9.8 Å, and the atoms were relaxed in the fixed cell. Each of five unlike sites was calculated.", "An element's sites are numbered in the order in which the structure lists them.", "The remaining notes are on the crystal's structure and ground state.", "r²SCAN can make the volume of a compound of divalent Eu 5% too small.", "r²SCAN can choose the wrong magnetic order in a metal."], "caution": "Some of these results are doubtful; see the notes after them.", "values": {"heat_of_solution_from_its_element_eV": null, "heat_of_solution_at_saturation_eV": null, "change_of_volume_Å3_per_solute_atom": null}, "structure": {"cell": {"a": 8.949, "b": 3.961, "c": 14.302}, "sites": [["Eu", "4c", 0.0581, 0.25, 0.179], ["Zr", "4c", 0.3264, 0.25, 0.946], ["Se", "4c", 0.2057, 0.25, 0.7807], ["Se", "4c", 0.3427, 0.25, 0.5188], ["Se", "4c", 0.4861, 0.25, 0.1092]], "relaxed_in": "r²SCAN", "starting_structure": "a measured one from the Crystallography Open Database"}, "ground_state": {"method": "r²SCAN", "program": "dft", "energy_above_hull_meV_per_atom": 8, "magnetic_order": "antiferromagnetic", "kind_of_order_is_decided_in_this_method": false}, "notes_on_the_results": {"notes": ["With the Cu on Zr, a check fails. It seems to shift the Fermi level of so small a supercell, which can make its energy far too high. So the numbers below are only as calculated, and none counts as a value.", "Its heat of solution on Eu is 0.69 eV, counted from fcc Cu (space group Fm-3m). That is for the growth of the host that favours the solute most, with a chemical potential, counted from the element at 0 K, of −3.80 eV for Eu, in equilibrium with solid EuSe from the Materials Project, solid ZrSe₂ from the Materials Project and solid Eu₅Zr₃Se₁₂ (structure by analogy). The heat would be 1.53 eV on Zr, 2.39 eV on Se3, 2.67 eV on Se2 and 2.80 eV on Se1, in the growth that favours each. So those differences needn't be site preferences. The Cu prefers the site of Eu to that of Zr by 0.84 eV where the host is grown poorest in Eu or Zr, and the site of Eu to that of Se3 by 1.22 eV where it is poorest in Se. None of the compounds of Cu that were calculated would form first in that growth, so the heat at saturation is the same. The higher the heat at saturation, the less dissolves.", "With the Cu on Eu, relaxing moves the nearest atoms: 8 Se by 0.01 to 0.20 Å outwards. The Cu ends 1.96 Å off the site, and as nearest neighbours has 3 Se at 2.29 to 2.36 Å. By the cell's stress and the host's bulk modulus, each atom of Cu would swell the crystal by 8.2 Å³, or 33% of a mean atom's volume. The Cu itself has next to no moment. The cell has a net moment of 7.00 μB.", "On Se3 the Cu would change the volume by −9.3 Å³, has next to no moment, and has 3 Zr at 2.79 to 2.95 Å, 1 Eu at 3.21 Å and 2 Se at 3.22 to 3.25 Å. On Se2 it would change the volume by −6.1 Å³, has next to no moment, and has 2 Zr at 2.93 Å, 2 Se at 3.05 Å and 3 Eu at 3.30 to 3.33 Å. On Se1 it would change the volume by −6.5 Å³, has next to no moment, and has 1 Zr at 2.78 Å, 2 Eu at 3.23 Å and 2 Se at 3.32 Å.", "No site between the atoms was calculated. Each cell was relaxed again after the Cu had been pushed 0.3 Å off its place, so that no symmetry could hold it. That gained no more than 0.02 eV. A lower form may still have been missed. Zero-point motion and the entropy of vibrations are left out.", "The remaining notes are on the crystal's structure and ground state.", "The magnetic order is undecided, since the lowest states are too close to rank with confidence.", "r²SCAN puts europium's filled 4f states too high, which often closes a gap. In that functional the crystal's electrons nearly fill whole bands, so the real one may well be a semiconductor."]}, "run_times": {"this_property": ["Choice of a supercell: 2 s on 16 vCPUs (AMD EPYC).", "r²SCAN single point, 13 runs (spin-polarised): from 2.8 min (60 atoms, 12 k-points) to 7.4 min (20 atoms, 336 k-points) on 16 vCPUs (Intel Xeon), summing to 54 min.", "r²SCAN single point, 5 runs (60 atoms, 112 k-points, spin-polarised): 13 to 22 min each on 32 vCPUs (Intel Xeon), summing to 80 min.", "r²SCAN relaxation in a fixed cell, 15 runs (60 atoms, 12 k-points, spin-polarised): from 4.5 min (5 steps) to 13 min (16 steps) on 16 vCPUs (Intel Xeon), summing to 1.8 h.", "Together these used 86 vCPU-hours.", "Its runs, timed or not, include those on the perfect crystal, but not any shared ones behind its elements' energies and its competing phases."]}}